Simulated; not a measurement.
{"formula": "Ca4Al6O12(SO4)", "space_group": "I-4", "property": "orbital make-up of the electronic states", "method": {"name": "r²SCAN, with Löwdin's projections of the states", "program": "our DFT code", "known_error": "In our tests on 61 crystals, our DFT code and VASP agreed within 0.05 eV on a centre and 1 point on a share nine times in ten, but another choice of orbitals often changes a share by 10 to 60% of itself, and typically moves a centre by 0.1 eV, or by 0.3 for an early metal's d and 0.7 for a metal's p."}, "notes": ["Our DFT code projects the states on free atoms' orbitals, made orthogonal by Löwdin's method, and our own script averages over energy, so counts and shares are approximate.", "A shell's centre is the mean energy of the middle 80% of its filled states, over all its element's atoms, and its marks are the means around their 10% and 90% points. Its count includes its share of the bonds, so a formally empty shell has one too.", "What a shell has below the lowest energy that is counted, as in the 2s bands of N, O and F, is left out, so its count can be short.", "Energies are from the valence-band top, and states are counted down to −12 eV. A shell may have gaps between its marks, so its centre is a mean and needn't be a level. Weight in a distant band can pull a mark far out, and the centre too.", "The shares of the highest filled and the lowest empty state are means over any states that are degenerate with them. Those within 0.3 eV can differ, since a flatter band nearby can outweigh that state.", "The empty d shell of Ca is projected on for the shares, and not for the counts.", "The d shell of Ca is wide enough to take in part of the neighbours' states, so its weight in the filled states can be too high.", "The remaining notes are on the crystal's structure and ground state.", "The gap in r²SCAN is typically 20 to 30% too narrow, by our tests."], "caution": "Some of these results are doubtful; see the notes after them.", "values": {"filled_shells": {"Al 3p": {"electrons_per_atom": 0.7, "centre_eV": -2.56, "lower_mark_eV": -3.8, "upper_mark_eV": -1.0}, "S 3p": {"electrons_per_atom": 1.2, "centre_eV": -5.88, "lower_mark_eV": -5.9, "upper_mark_eV": -4.1}, "O 2p": {"electrons_per_atom": 5.2, "centre_eV": -1.77, "lower_mark_eV": -4.5, "upper_mark_eV": -0.2}}, "shares_within_0.3_eV_of_the_valence_band_top_percent": {"O 2p": 96, "Ca 3d": 2, "Al 3p": 1, "the rest": 1}, "shares_within_0.3_eV_of_the_conduction_band_bottom_percent": {"Ca 3d": 4, "Al 3p": 3, "O 2p": 2, "the rest": 92}, "shares_of_the_highest_filled_state_percent": {"O 2p": 96, "Ca 3d": 1, "the rest": 3}, "shares_of_the_lowest_empty_state_percent": {"Ca 3d": 3, "Al 3p": 1, "the rest": 96}}, "structure": {"cell": {"a": 9.232, "c": 9.31}, "sites": [["Ca", "8g", 0.2032, 0.2689, 0.0317], ["Al", "2a", 0, 0, 0], ["Al", "2b", 0, 0, 0.5], ["Al", "8g", 0.0131, 0.2489, 0.7458], ["S", "2c", 0, 0.5, 0.25], ["O", "8g", 0.0156, 0.3697, 0.1585], ["O", "8g", 0.0283, 0.841, 0.9057], ["O", "8g", 0.0701, 0.1474, 0.5978], ["O", "8g", 0.1477, 0.663, 0.7008]], "relaxed_in": "r²SCAN", "starting_structure": "a calculated one from the Alexandria database"}, "ground_state": {"method": "r²SCAN", "program": "our DFT code", "energy_above_hull_meV_per_atom": 18, "magnetic_order": "none"}, "notes_on_the_results": {"notes": ["The rest of the states lies in shells that aren't named, such as most elements' outer s, or in no orbital, as between the atoms. At the conduction-band bottom it is so large that the named shells are a poor description. Most metals' empty p shells aren't projected on, so their neighbours' counts and shares take in part of that weight.", "The remaining notes are on the crystal's structure and ground state.", "Another structure of this formula, one from the Materials Project in space group Aem2, lies 8 meV per atom below the crystal."]}, "run_times": {"this_property": ["Our DFT code, r²SCAN single point with density of states, 2 runs (27 atoms, 4×4×4 k-mesh, 9×9×9 k-mesh for the density of states): 59 to 77 s each on 16 vCPUs (AMD EPYC).", "Of these, the runs added for the analysis of the shells (methods run: r²SCAN) used 21 vCPU-minutes.", "Of these, the runs added for the analysis of the band edges (methods run: r²SCAN) used 16 vCPU-minutes.", "A calculation may also rest on runs that weren't added for it."]}}